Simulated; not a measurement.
{"formula": "ScPd7P2", "space_group": "I4/mmm", "property": "electric field gradients and quadrupole couplings", "method": {"name": "r²SCAN", "program": "dft", "known_error": "In our tests on 74 crystals, 83 quadrupole couplings of various elements lay typically 10% from the measured ones, and within 25% four times in five, though small ones can be far off."}, "notes": ["The gradients are for atoms at rest. Vzz is the tensor's principal value of largest size. A coupling is the size of eQVzz/h, for the isotope's tabulated quadrupole moment Q (Stone, IAEA, INDC(NDS)-0833, 2021). A site's number counts its element's sites in the structure's order."], "caution": "Some of these results are doubtful; see the notes after them.", "values": {"sites": {"Sc": {"Vzz_1e21_V_per_m2": -0.12, "asymmetry": 0.0, "Vzz_axis": "along c", "isotope": "45Sc", "quadrupole_coupling_size_MHz": 0.663, "highest_NQR_line_MHz": 0.142}, "Pd1": {"Vzz_1e21_V_per_m2": null}, "Pd2": {"Vzz_1e21_V_per_m2": null}, "Pd3": {"Vzz_1e21_V_per_m2": null}, "P": {"Vzz_1e21_V_per_m2": 1.0, "asymmetry": 0.0}}}, "structure": {"cell": {"a": 3.972, "c": 19.484}, "sites": [["Sc", "2a", 0, 0, 0], ["Pd", "2b", 0, 0, 0.5], ["Pd", "4d", 0, 0.5, 0.25], ["Pd", "8g", 0, 0.5, 0.1048], ["P", "4e", 0, 0, 0.3266]], "relaxed_in": "r²SCAN", "starting_structure": "a calculated one from the Alexandria database"}, "ground_state": {"method": "r²SCAN", "program": "dft", "energy_above_hull_meV_per_atom": 30, "magnetic_order": "none"}, "notes_on_the_results": {"notes": ["In 10²¹ V/m², Vzz comes out as −7.18 (asymmetry 0.00) at Pd1, −0.42 (asymmetry 0.00) at Pd2 and −0.38 (asymmetry 0.75) at Pd3. That isn't given as a value, since it's what is left of large parts that cancel, on which our codes have disagreed.", "At P, a coarser mesh of k-points may change the gradient by up to a quarter, or by 0.04 × 10²¹ V/m² where it is small."]}, "run_times": {"this_property": ["r²SCAN single point with electric field gradients, 2 runs (10 atoms): 9 s (1,600 k-points) and 18 s (2,700 k-points) on 16 vCPUs (AMD EPYC)."]}}